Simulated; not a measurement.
{"formula": "Ca2Fe2P2N", "space_group": "C2/m", "property": "Bader charges", "method": {"name": "r²SCAN, with Bader's analysis of the density", "program": "our DFT code", "known_error": "In our tests on over 100 crystals, our DFT code's and VASP's mean charges of an element differed by 0.01 e in the median, and by about 0.3 e at most, in perchlorates, where our DFT code's match a calculation with all the electrons."}, "notes": ["A Bader charge is not an oxidation state: in a salt it's usually smaller, and in an alloy it also counts how the atoms share the space.", "Our own script averages the atoms' charges, and gives any maximum of the density on a bond between two like atoms of a non-metal or metalloid to those atoms.", "The remaining notes are on the crystal's structure and ground state.", "r²SCAN's large moments can open a gap in a chalcogenide or pnictide of Fe, Co or Ni that is really a metal, as FeSe is, though a real gap may also be over twice as wide.", "r²SCAN can choose the wrong magnetic order, or give one to a crystal that really has none."], "caution": "The crystal's structure or ground state is in some doubt; see the notes after the results.", "values": {"mean_charges_e": {"Ca": 1.45, "Fe": 0.7, "P": -1.35, "N": -1.6}, "mean_basin_volumes_Å3": {"Ca": 13.0, "Fe": 11.6, "P": 25.6, "N": 14.7}}, "structure": {"cell": {"a": 10.926, "b": 3.725, "c": 6.708, "beta": 122.44}, "sites": [["Ca", "4i", 0.4452, 0, 0.7038], ["Fe", "4i", 0.1877, 0, 0.0712], ["P", "4i", 0.1837, 0, 0.7199], ["N", "2a", 0, 0, 0]], "relaxed_in": "r²SCAN", "starting_structure": "a calculated one from the Alexandria database"}, "ground_state": {"method": "r²SCAN", "program": "our DFT code", "energy_above_hull_meV_per_atom": 0, "magnetic_order": "antiferromagnetic"}, "notes_on_the_results": {"notes": ["The remaining notes are on the crystal's structure and ground state.", "In its magnetic order, a distortion shifts atoms by up to 0.04 Å, which is averaged out in the structure that is given."]}, "run_times": {"this_property": ["Our DFT code, r²SCAN single point with Bader charges (28 atoms, 240 k-points, spin-polarised): 99 s on 16 vCPUs (AMD EPYC)."]}}